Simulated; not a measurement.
{"formula": "MnB4O7", "space_group": "Cmcm", "property": "surface energy and band edges", "of": {"face": "(0 1 0)", "termination": "O, with 2 B at 0.70 Å, Mn at 0.82 Å, 4 O at 1.49 Å and 2 O at 2.49 Å beneath it as cut"}, "method": {"name": "r²SCAN+U (U = 1.7 eV on Mn) on a slab, with HSE06 for the band edges that are marked so", "program": "dft", "known_error": "Magnets with a gap are untested, and on ten faces of other crystals ionisation energies were on average 0.8 eV too low in r²SCAN and 0.4 eV off in HSE06, and up to 1.7 and 1.1 too low. No slab in those tests had a U."}, "notes": ["The slab was started in the crystal's magnetic order, and no other was tried at the face.", "The band edges are the crystal's own, and leave out the face's states in the gap.", "The moments are sizes, for each element's outermost atoms, however deep those lie. Each is within a sphere whose radius is about 0.4 of its atom's shortest bond, so a change in that bond at the face changes the value by that alone.", "The cut isn't flat, but goes round some atoms.", "The cut breaks 7.1 B–O (1.58 Å) and 7.1 Mn–O (2.13 Å) bonds per nm², for the two new faces together.", "With a U, the d or f electrons at a face may have several states, and no other was sought.", "The slab is bare and stoichiometric. A learned potential (PET-OMat) chose its cut and starting positions, from which r²SCAN+U relaxed it, with its middle held. A reconstruction may have been missed.", "The remaining notes are on the crystal's structure and ground state.", "A real form can lie above another if it is made at high pressure or temperature. DFT can also misrank two forms, as r²SCAN puts rutile above anatase, and hcp Co above bcc.", "In our tests on oxides of divalent Mn or Ni, the gap in r²SCAN with a U was mostly too narrow, by up to 1.8 eV.", "r²SCAN+U can choose the wrong magnetic order, or give one to a crystal that really has none."], "caution": "Some of these results are doubtful; see the notes after them.", "structure": {"cell": {"a": 10.888, "b": 6.65, "c": 5.191}, "sites": [["Mn", "4c", 0, 0.2223, 0.25], ["B", "8e", 0.293, 0, 0], ["B", "8g", 0.1194, 0.7966, 0.25], ["O", "4c", 0, 0.9015, 0.25], ["O", "8g", 0.2156, 0.9737, 0.25], ["O", "16h", 0.1331, 0.3223, 0.5234]], "relaxed_in": "r²SCAN+U (U = 1.7 eV on Mn)", "starting_structure": "a calculated one from the Materials Project", "slab": {"atoms": 288, "thickness_A": 19.9, "surface_cell": {"a": 10.38, "b": 10.89, "gamma": 90.0}}}, "values": {"surface_energy_J_per_m2": 0.77, "ionisation_energy_eV": 6.16, "electron_affinity_eV": 0.79, "ionisation_energy_hse06_eV": 6.88, "electron_affinity_hse06_eV": 0.3, "gap_at_face_eV": 3.94, "empty_surface_states_below_conduction_bottom_eV": 1.44, "tensile_surface_stress_averaged_over_directions_N_per_m": 1.6, "outer_atoms_move_out_from_slab_middle_A": {"O": -0.18}, "moment_within_spheres_of_topmost_atoms_μB": {"Mn": 4.27}, "their_moment_within_spheres_in_the_crystal_μB": {"Mn": 4.23}}, "ground_state": {"method": "r²SCAN+U", "program": "dft", "energy_above_hull_meV_per_atom": 31, "magnetic_order": "antiferromagnetic"}, "notes_on_the_results": {"notes": ["Relaxing moves Mn atoms by up to 1.0 Å, so the values are of a face that has rearranged, and may no longer end as it was cut.", "The remaining notes are on the crystal's structure and ground state.", "The crystal lies 31 meV per atom above another structure of this formula, one from the Materials Project in space group Pbca."]}, "run_times": {"this_property": ["The learned potential PET-OMat, first guess at the structure, which DFT may not use (48 atoms): 15 s on 4 vCPUs (Intel Xeon).", "The learned potential PET-OMat, screening and relaxations of candidate slabs, 5 runs: from 9 s (at most 96 atoms) to 9.8 min (at most 200 atoms, 8 faces) on 16 vCPUs, summing to 22 min.", "r²SCAN+U relaxation in a fixed cell, 6 runs (spin-polarised, cell with vacuum): from 54 s (96 atoms, 6 k-points, 5 steps) to 7.1 min (288 atoms, 4 k-points, 5 steps) on 16 vCPUs (AMD EPYC), summing to 16 min.", "r²SCAN+U single point, 12 runs (spin-polarised): from 15 s (48 atoms, 32 k-points) to 4.0 min (288 atoms, 4 k-points, cell with vacuum) on 16 vCPUs (AMD EPYC), summing to 15 min.", "r²SCAN+U single point with band energies, 5 runs (spin-polarised): from 10 s (48 atoms, 18 k-points, bands at 1 k-point) to 9.3 min (288 atoms, 4 k-points, bands at 12 k-points, cell with vacuum) on 16 vCPUs (AMD EPYC), summing to 16 min.", "HSE06 single point (48 atoms, 18 k-points, spin-polarised): 39 s on 16 vCPUs (AMD EPYC).", "HSE06 single point, unfinished, 2 runs (96 atoms, 4 k-points, spin-polarised, cell with vacuum): 7.5 h each on 16 vCPUs (AMD EPYC).", "HSE06 single point (192 atoms, 4 k-points, spin-polarised, cell with vacuum): 5.8 h on 32 vCPUs (Intel Xeon).", "Together these used 445 vCPU-hours.", "These runs were for 3 cuts of its faces together."]}}